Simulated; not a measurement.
{"formula": "NbFeCoIn", "space_group": "F-43m", "property": "orbital make-up of the electronic states", "method": {"name": "r²SCAN, with Löwdin's projections of the states", "program": "our DFT code", "known_error": "In our tests on 61 crystals, our DFT code and VASP agreed within 0.05 eV on a centre and 1 point on a share nine times in ten, but another choice of orbitals often changes a share by 10 to 60% of itself, and typically moves a centre by 0.1 eV, or by 0.3 for an early metal's d and 0.7 for a metal's p."}, "notes": ["Our DFT code projects the states on free atoms' orbitals, made orthogonal by Löwdin's method, and our own script averages over energy, so counts and shares are approximate.", "A shell's centre is the mean energy of the middle 80% of its filled states, over all its element's atoms, and its marks are the means around their 10% and 90% points. Its count includes its share of the bonds, so a formally empty shell has one too.", "Energies are from the Fermi level, and states are counted down to −12 eV, or −17 for Nb 4d, In 5s and In 5p. A shell may have gaps between its marks, so its centre is a mean and needn't be a level. Weight in a distant band can pull a mark far out, and the centre too.", "Densities of states are of both spins, and are converged to about 5%, except beside narrow peaks and in dips. Those at the Fermi level are averaged over about 0.1 eV, so beside a steep edge they take in its tail.", "The rest of the states lies in shells that aren't named, such as most elements' outer s, or in no orbital, as between the atoms. Most metals' empty p shells aren't projected on, so their neighbours' counts and shares take in part of that weight.", "These states are calculated without spin–orbit coupling, which would split In 5p.", "The remaining notes are on the crystal's structure and ground state.", "r²SCAN puts the magnetic metals Cr, Fe and Co too low in energy beside many of their compounds, so one that has been made can seem unstable, most of all where that element is among its competing phases.", "r²SCAN can give a metal moments that are too large, or that the real one lacks, and can choose the wrong order."], "caution": "The crystal's structure or ground state is in some doubt; see the notes after the results.", "values": {"filled_shells": {"Nb 4d": {"electrons_per_atom": 4.4, "centre_eV": -2.67, "lower_mark_eV": -5.3, "upper_mark_eV": -1.0}, "Fe 3d": {"electrons_per_atom": 6.8, "centre_eV": -2.15, "lower_mark_eV": -3.8, "upper_mark_eV": -0.8}, "Co 3d": {"electrons_per_atom": 7.8, "centre_eV": -2.54, "lower_mark_eV": -4.0, "upper_mark_eV": -1.1}, "In 5s": {"electrons_per_atom": 1.1, "centre_eV": -7.19, "lower_mark_eV": -8.7, "upper_mark_eV": -3.7}, "In 5p": {"electrons_per_atom": 2.6, "centre_eV": -3.5, "lower_mark_eV": -5.8, "upper_mark_eV": -1.2}}, "states_at_the_fermi_level_per_eV_per_atom": 0.42, "mean_states_per_eV_per_atom_in_ranges_from_the_fermi_level": {"−1.5 to 0 eV": 0.84, "−0.3 to 0 eV": 0.41, "0 to 0.3 eV": 0.49, "0 to 1.5 eV": 0.78}, "shares_at_the_fermi_level_percent": {"Co 3d": 30, "Fe 3d": 30, "Nb 4d": 23, "In 5p": 9, "In 5s": 1, "the rest": 7}, "states_at_the_fermi_level_per_eV_per_atom_of_its_element": {"Nb 4d": 0.38, "Fe 3d": 0.5, "Co 3d": 0.51, "In 5s": 0.01, "In 5p": 0.15}}, "structure": {"cell": {"a": 6.192}, "sites": [["Nb", "4a", 0, 0, 0], ["Fe", "4c", 0.25, 0.25, 0.25], ["Co", "4d", 0.75, 0.75, 0.75], ["In", "4b", 0.5, 0.5, 0.5]], "relaxed_in": "r²SCAN", "starting_structure": "a calculated one from the Open Quantum Materials Database"}, "ground_state": {"method": "r²SCAN", "program": "our DFT code", "energy_above_hull_meV_per_atom": 128, "magnetic_order": "antiferromagnetic"}, "notes_on_the_results": {"notes": ["Within 1.5 eV of the Fermi level the density of states, per eV and atom and averaged over about 0.1 eV, is highest (2.11) at the lower end of that range. Within 1.5 eV of the Fermi level it is lowest (0.38) at −0.10 eV.", "The remaining notes are on the crystal's structure and ground state.", "In its magnetic order, a distortion strains the crystal by up to 2.0%, which is averaged out in the structure that is given."]}, "run_times": {"this_property": ["Our DFT code, r²SCAN single point with density of states (8 atoms, 384 k-points, 2,475-point k-mesh for the density of states, spin-polarised): 43 s on 16 vCPUs (AMD EPYC)."]}}